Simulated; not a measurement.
{"formula": "Sr3Fe2NbO9", "space_group": "P-3m1", "property": "magnetic moments under pressure", "method": {"name": "r²SCAN+U (U = 2.5 eV on Fe), from cells of slightly less and more volume with the shape and atoms relaxed, at 0 K", "program": "dft", "known_error": "In our tests of r²SCAN on three strongly magnetic metals, the net moment's fall with pressure was within 12% of the measured one in two of them, but three times too small in YFe₂, and in 29 crystals whose d ln m/d ln V was 1 or more, another meta-GGA found no magnetic order in half, and typically differed by a factor of two in the rest."}, "notes": ["The remaining notes are on the crystal's structure and ground state.", "r²SCAN+U can choose the wrong magnetic order, or give one to a crystal that really has none."], "caution": "The crystal's structure or ground state is in some doubt; see the notes after the results.", "structure": {"cell": {"a": 5.559, "c": 6.838}, "sites": [["Sr", "1a", 0, 0, 0], ["Sr", "2d", "1/3", "2/3", 0.3216], ["Fe", "2d", "1/3", "2/3", 0.8391], ["Nb", "1b", 0, 0, 0.5], ["O", "3e", 0.5, 0, 0], ["O", "6i", 0.1668, 0.8332, 0.667]], "relaxed_in": "r²SCAN+U (U = 2.5 eV on Fe)", "starting_structure": "a calculated one from the Alexandria database"}, "values": {"log_moment_slope_with_log_volume": 0.11, "hydrostatic_bulk_modulus_GPa": 169}, "ground_state": {"method": "r²SCAN+U", "program": "dft", "energy_above_hull_meV_per_atom": 13, "magnetic_order": "ferromagnetic", "kind_of_order_is_decided_in_this_method": false}, "notes_on_the_results": {"notes": ["With 2% less and more volume (steps of 0.02 in ln V), and the shape and atoms relaxed, in the same magnetic order, the pressure changes by +3.53 and −3.22 GPa, which is a bulk modulus of 169 GPa. Each 1% of volume changes a by 0.33% and c by 0.34%.", "The integral of the spin density's size, which is 0.61 μB per atom, changes by −0.21% when squeezed and by +0.22% when stretched, so d ln m/d ln V is 0.11. The net moment doesn't change.", "The remaining notes are on the crystal's structure and ground state.", "The magnetic order is undecided, since the lowest states are too close to rank with confidence.", "The Fe ions lie on a symmetry axis and, by a rough count from the net moment, may have their d level partly filled, and no run started from a Jahn–Teller distortion that alternates from ion to ion. So r²SCAN+U could have missed a gap that needs such a distortion, or an order of the orbitals or charges.", "The crystal comes out as a metal with its U, which suits insulators: a U favours moments, and an order of charges or orbitals that would open a gap can be missed."]}, "run_times": {"this_property": ["r²SCAN+U relaxation in a fixed cell, 5 runs (15 atoms, 486 k-points, spin-polarised): from 19 s (2 steps) to 38 s (4 steps) on 16 vCPUs (AMD EPYC), summing to 2.4 min."]}}